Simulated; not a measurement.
{"formula": "SrAl2As2", "space_group": "R-3m", "property": "relaxed structure and formation energy", "method": {"name": "r²SCAN+rVV10", "program": "dft"}, "notes": ["A learned potential took the relaxation's first steps, and DFT finished it. No distortion of lower symmetry was looked for, except any that an order of spins or orbitals brings, so the crystal may be unstable against one.", "The hull is built from a list of measured and predicted phases of these elements, in the same method. Most of those were relaxed by a learned potential and then loosely by DFT, which in a few left the potential's cell as it was.", "The formation energy is relative to fcc Sr (ferromagnetic in r²SCAN+rVV10, unlike the real metal; the moments lower that metal by about 8 meV per Sr atom), fcc Al and grey As."], "caution": "Some of these results are doubtful; see the notes after them.", "structure": {"cell": {"a": 4.035, "c": 26.136}, "sites": [["Sr", "3a", 0, 0, 0], ["Al", "6c", 0, 0, 0.4511], ["As", "6c", 0, 0, 0.2538]], "relaxed_in": "r²SCAN+rVV10", "before_relaxation": {"source": "a calculated one from the Alexandria database", "space_group": "R-3m", "cell": {"a": 4.079, "c": 26.369}, "sites": [["Sr", "3a", 0, 0, 0], ["Al", "6c", 0, 0, 0.4513], ["As", "6c", 0, 0, 0.2536]]}}, "values": {"formation_energy_eV_per_atom": -0.818, "energy_above_hull_meV_per_atom": 47, "cohesive_energy_eV_per_atom": 3.93, "band_gap_eV": 0.34, "gap_is_direct": false, "least_direct_gap_eV": 1.09, "density_g_per_cm3": 3.94, "volume_Å3_per_atom": 24.56, "magnetic_order": "none", "dimensions_of_bonding": 3, "is_polar": false, "nearest_neighbours_Å": {"Al–As": 2.53, "Sr–As": 3.12}, "neighbours": {"Sr": "6 As at 3.12 Å [SrAs₆ octahedron, angles 81 to 99°]", "Al": "3 As at 2.53 Å and 1 Al at 2.55 Å [AlAs₃, with angles of 105°]", "As": "3 Al at 2.53 Å and 3 Sr at 3.12 Å"}, "shortest_distances_of_other_pairs_Å": {"Sr–Al": 3.86}, "lowest_mixture_of_other_formulas": [{"formula": "Sr3Al2As4", "space_group": "C2/c", "share_of_atoms": 0.6, "formation_energy_eV_per_atom": -1.171, "structure_is_from": "the Materials Project"}, {"formula": "AlAs", "space_group": "F-43m", "share_of_atoms": 0.267, "formation_energy_eV_per_atom": -0.608, "structure_is_from": "the Materials Project"}, {"formula": "Al", "share_of_atoms": 0.133}], "energy_above_that_mixture_meV_per_atom": 47}, "notes_on_the_results": {"notes": ["With a gap as narrow as this crystal's, r²SCAN+rVV10 can put the wrong valley lowest, as it does in Ge.", "Through its 6 As, Sr shares edges with 6 Sr and 6 Al, and corners with 6 Al. Through its 3 As, Al shares edges with 3 Sr, and corners with 3 Sr and 6 Al (Al–As–Al 105°).", "Another structure of this formula, one built by analogy with a form of SrGa₂As₂, in space group P2/m, lies 7 meV per atom below the crystal. That structure has a formation energy of −0.825 eV per atom and 24.4 Å³ per atom, and is listed with 20 atoms in its primitive cell. On its own mesh of k-points, that structure's gap is 0.9 eV in r²SCAN+rVV10 (a full calculation, which looks between those k-points, may find it up to 1 eV narrower, or closed).", "No moments survive from a start with parallel spins.", "The band gap is indirect, from the zone-boundary point k = (0, 0, 1.5) to the zone-boundary point k = (0, 0.5, 1). The least direct gap lies at the zone-boundary point k = (0, 0, 1.5). Here k is in the reciprocal axes of the conventional cell.", "In r²SCAN+rVV10, a gap as narrow as this crystal's is often half the real one, or less."], "on_the_method": {"known_error": "On compounds with a large volume per atom in our tests, it missed measured formation enthalpies by 0.06 eV per atom and volumes by 1.7% on average. Its competing phases and elements may have used any of our builds. Put on one zero, their energies agreed within 0.13 meV per atom in nine of ten, but about one magnetic run in fifty ended in another state."}}, "run_times": {"relaxation_and_ground_state": ["The learned potential PET-MAD, first guess at the structure, which DFT may not use (5 atoms): 14 s on 4 vCPUs (AMD EPYC).", "r²SCAN+rVV10 single point, 2 runs (5 atoms): 7 s (100 k-points, spin-polarised) and 7 s (392 k-points) on 4 vCPUs (AMD EPYC).", "r²SCAN+rVV10 relaxation (5 atoms, 196 k-points, 5 steps): 11 s on 4 vCPUs (AMD EPYC).", "r²SCAN+rVV10 single point with band energies, 2 runs (5 atoms, 242 k-points): 6 s (bands at 9 k-points) and 10 s (bands at 104 k-points) on 4 vCPUs (AMD EPYC).", "Together these used 3.7 vCPU-minutes."]}}